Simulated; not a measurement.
{"formula": "BaLaCuO3", "space_group": "Cmcm", "property": "orbital make-up of the electronic states", "method": {"name": "r²SCAN, with Löwdin's projections of the states", "program": "our DFT code", "known_error": "In our tests on 61 crystals, our DFT code and VASP agreed within 0.05 eV on a centre and 1 point on a share nine times in ten, but another choice of orbitals often changes a share by 10 to 60% of itself, and typically moves a centre by 0.1 eV, or by 0.3 for an early metal's d and 0.7 for a metal's p."}, "notes": ["Our DFT code projects the states on free atoms' orbitals, made orthogonal by Löwdin's method, and our own script averages over energy, so counts and shares are approximate.", "A shell's centre is the mean energy of the middle 80% of its filled states, over all its element's atoms, and its marks are the means around their 10% and 90% points. Its count includes its share of the bonds, so a formally empty shell has one too.", "What a shell has below the lowest energy that is counted, as in the 2s bands of N, O and F, is left out, so its count can be short.", "Energies are from the valence-band top, and states are counted down to −12 eV, or −17 for Ba 5p. A shell may have gaps between its marks, so its centre is a mean and needn't be a level. Weight in a distant band can pull a mark far out, and the centre too.", "The shares of the highest filled and the lowest empty state are means over any states that are degenerate with them. Those within 0.3 eV can differ, since a flatter band nearby can outweigh that state.", "The rest of the states lies in shells that aren't named, such as most elements' outer s, or in no orbital, as between the atoms. Most metals' empty p shells aren't projected on, so their neighbours' counts and shares take in part of that weight.", "The empty d shell of Ba is projected on for the shares, and not for the counts.", "The d shells of Ba and La are wide enough to take in part of the neighbours' states, so their weight in the filled states can be too high.", "The f shell of La is empty in the free atom, so its count is mixed in from other states, and its weight in the filled states depends much on the projection.", "r²SCAN puts the empty f levels of La too low, so their share of the lowest empty states can be too high.", "These states are calculated without spin–orbit coupling, which would split Ba 5p.", "The remaining notes are on the crystal's structure and ground state.", "r²SCAN binds monovalent Cu in oxides too weakly against divalent Cu and the metal, by about 0.1 eV for each Cu atom in our test against measurement. So it makes Cu₂O unstable against CuO and Cu, though the real one is stable.", "r²SCAN puts Cu's and Ag's filled d levels too high, so such a compound's gap is typically 0.8 to 1.5 eV too narrow, and can close."], "values": {"filled_shells": {"Ba 5p": {"electrons_per_atom": 5.8, "centre_eV": -11.61, "lower_mark_eV": -11.9, "upper_mark_eV": -10.8}, "La 5d": {"electrons_per_atom": 1.3, "centre_eV": -2.62, "lower_mark_eV": -4.0, "upper_mark_eV": -1.0}, "La 4f": {"electrons_per_atom": 0.2, "centre_eV": -1.6, "lower_mark_eV": -3.2, "upper_mark_eV": -0.2}, "Cu 3d": {"electrons_per_atom": 9.5, "centre_eV": -1.62, "lower_mark_eV": -3.6, "upper_mark_eV": -0.3}, "O 2p": {"electrons_per_atom": 5.0, "centre_eV": -2.34, "lower_mark_eV": -4.0, "upper_mark_eV": -0.6}}, "shares_within_0.3_eV_of_the_valence_band_top_percent": {"Cu 3d": 49, "O 2p": 44, "Ba 5d": 1, "La 5d": 1, "La 4f": 1, "the rest": 2}, "shares_within_0.3_eV_of_the_conduction_band_bottom_percent": {"La 5d": 47, "O 2p": 16, "Ba 5d": 13, "La 4f": 4, "Cu 3d": 1, "the rest": 19}, "shares_of_the_highest_filled_state_percent": {"O 2p": 49, "Cu 3d": 47, "La 4f": 2, "Ba 5d": 1, "the rest": 2}, "shares_of_the_lowest_empty_state_percent": {"La 5d": 54, "O 2p": 19, "Ba 5d": 11, "the rest": 16}}, "structure": {"cell": {"a": 3.969, "b": 13.533, "c": 8.491}, "sites": [["Ba", "4c", 0, 0.3051, 0.25], ["La", "4a", 0, 0, 0], ["Cu", "4c", 0, 0.6123, 0.25], ["O", "4c", 0, 0.9215, 0.25], ["O", "8f", 0, 0.3862, 0.5395]], "relaxed_in": "r²SCAN", "starting_structure": "a calculated one from the Alexandria database"}, "ground_state": {"method": "r²SCAN", "program": "our DFT code", "energy_above_hull_meV_per_atom": 41, "magnetic_order": "none"}, "notes_on_the_results": {"notes": ["The highest energy at which Ba 5p holds most of the states is −11.21 eV, and the next band begins 6.50 eV above that."]}, "run_times": {"this_property": ["Our DFT code, r²SCAN single point with density of states, 2 runs (12 atoms, 147 k-points, 1,575-point k-mesh for the density of states): 25 to 30 s each on 16 vCPUs (AMD EPYC).", "Of these, the runs added for the analysis of the shells (methods run: r²SCAN) used 8.0 vCPU-minutes.", "Of these, the runs added for the analysis of the band edges (methods run: r²SCAN) used 6.7 vCPU-minutes.", "A calculation may also rest on runs that weren't added for it."]}}